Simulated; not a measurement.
{"formula": "Al2O3", "space_group": "R-3c", "property": "pair of antisites", "of": {"defect": "Al and O on each other's sites", "ends_as": "another defect, in which an exchanged atom lies far from the site that it was given", "charge": 0}, "method": {"name": "r²SCAN supercell, relaxed in a fixed cell", "program": "dft", "known_error": "It wasn't checked against measurement; in seven tests a larger cell changed it by up to 0.34 eV, and may change it by more where the two atoms aren't neighbours or leave their sites."}, "notes": ["Two nearby atoms of unlike elements, from among Al and O, were exchanged in a supercell of 120 atoms that repeats every 10.3 Å, and all atoms were relaxed in the fixed cell.", "Only the neutral defect was calculated, though in a crystal with a gap a charged one may cost less.", "The remaining notes are on the crystal's structure and ground state.", "The gap in r²SCAN is typically 20 to 30% too narrow, by our tests."], "caution": "Some of these results are doubtful; see the notes after them.", "values": {"energy_to_exchange_two_nearby_atoms_eV": 16.73}, "structure": {"cell": {"a": 4.759, "c": 12.995}, "sites": [["Al", "12c", 0, 0, 0.1481], ["O", "18e", 0.3064, 0, 0.25]], "relaxed_in": "r²SCAN", "starting_structure": "a measured one from the Crystallography Open Database"}, "ground_state": {"method": "r²SCAN", "program": "dft", "energy_above_hull_meV_per_atom": 0, "magnetic_order": "none"}, "notes_on_the_results": {"notes": ["The cheapest pair that stays exchanged is Al–O (3.22 Å), whose exchange takes 16.73 eV.", "The exchanged O ends 1.1 Å and the exchanged Al ends 1.9 Å from the site that it was given, so the energy is that of what the swap turns into, and not of a plain pair of antisites. The distances that shorten by 0.4 Å or more, to under 3.6 Å, are 1 Al–O from 2.87 to 1.80 Å, 1 Al–Al from 3.43 to 2.34 Å, 1 Al–O from 2.73 to 1.81 Å, 1 Al–O from 3.95 to 1.94 Å, 1 Al–O from 2.73 to 1.95 Å, 1 Al–O from 3.22 to 1.98 Å and 16 more, which may include new bonds. Besides, 1 O and 1 Al move by 1.1 to 1.9 Å.", "The crystal's gap in r²SCAN is 7.14 eV, and the swap leaves 4.0 electrons in it, about 0.4 eV above the valence band, and 2.0 electrons in it, about 0.9 eV above the valence band, and 2.0 electrons in it, about 1.8 eV above the valence band, and 4.0 electrons in it, about 2.4 eV above the valence band. Its empty levels lie down to about 0.2 eV under the conduction band.", "A learned potential (PET-OMat) gave DFT its first guess, and found no other low minimum by pushing the atoms around this pair, leaving aside any in which it goes back. Al–O (1.86 Å) and Al–O (1.97 Å) don't count, since on relaxing one of the two atoms goes back to its own site. Al–O (3.43 Å) and Al–O (3.56 Å) don't count, since in that potential one of the two atoms goes back to its own site. The relaxation kept any symmetry that the pair has, which may be all that stops its atoms from going back."]}, "run_times": {"this_property": ["The learned potential PET-OMat, relaxations of a supercell with an antisite pair, 2 runs (120 atoms): 2.3 min (2 defect positions) and 2.5 min (3 defect positions) on 16 vCPUs (AMD EPYC).", "r²SCAN relaxation in a fixed cell, 4 runs (120 atoms, 8 k-points): from 4.6 min (4 steps) to 29 min (29 steps) on 16 vCPUs (AMD EPYC), summing to 75 min.", "r²SCAN single point, 7 runs (120 atoms): from 67 s to 4.0 min (both of those: 8 k-points, spin-polarised) on 16 vCPUs, summing to 16 min.", "r²SCAN single point, 2 runs (10 atoms): 4 s (96 k-points) and 6 s (324 k-points) on 4 vCPUs (AMD EPYC).", "Together these used 26 vCPU-hours.", "Its runs, timed or not, include those on the perfect crystal."]}}